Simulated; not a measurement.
{"title": "HF replacing OH on (*Ge)₂(*GeH)Ge(OH), with a second HF as the proton's relay, on Ge(100)-(2×1), with one OH and one H on each dimer, and every OH on the same side of the row, at site 2", "sort": "exchange of an end group", "process": "chemical etching, by neutral molecules or atoms in a vacuum, with no ions, light or solvent", "equation": "(*Ge)₂(*GeH)Ge(OH) + HF(g) + HF(g) → (*Ge)₂(*GeH)GeF + HF(g) + H₂O(g)", "notation": "A star marks an atom that is bound to the rest of the solid, a dot a dangling bond, and (g) one molecule or atom in the gas.", "surface": "Ge(100)-(2×1), with one OH and one H on each dimer, and every OH on the same side of the row.", "molecules": ["HF, hydrogen fluoride"], "series": [{"series": "A molecule breaks one of a surface atom's bonds (the etchant: HF; the surface: Ge(100)-(2×1), with one OH and one H on each dimer, and every OH on the same side of the row; the site: 2; the bond: to OH; the atom's end groups: (OH); the atom's bonds to the solid: 3)", "what_changes": "the proton's relay", "here": "HF"}, {"series": "A molecule breaks one of a surface atom's bonds (the etchant: HF; the proton's relay: HF; the atom's end groups: (OH); the atom's bonds to the solid: 3; the kind of bond: an end group's)", "what_changes": "the surface and its site", "here": "Ge(100)-(2×1), with one OH and one H on each dimer, and every OH on the same side of the row; site 2; (*Ge)₂(*GeH)Ge(OH); bond to OH"}], "method": {"slab": "The slab was cut from the bulk crystal, with 7 atomic layers and an H-capped back. The lowest 2 layers and their H are held. The best arrangements from annealing with the learned potential PET-MAD-S were at most 0.01 eV lower in DFT. For this record DFT relaxed all but the 32 held atoms of the slab's 84 (Ge₅₆H₂₄O₄), in a periodic cell of 11.31 by 11.31 Å at 90° (1.28 nm²) that is 27.5 Å high. The cell's sides and the held atoms' places were set beforehand, with our DFT code, another plane-wave PAW code.", "dft": "Plane-wave PAW DFT in VASP 6.6.1, with a cutoff of 500 eV, a 2×2 mesh of k-points shifted from Γ by 0.5 and 0.5 of a step, Gaussian smearing of 0.01 eV and a dipole correction. Each gas is one molecule in a box, at the same cutoff. The PAW datasets are VASP's F_GW_new, Ge_GW, Ge_d, H_GW and O_GW_new, whose projectors are applied in real space on slabs. Of an element's two, the one with the d shell as valence is for its atoms in the bonds that the search named, those that leave, those bound to N, O or F before the step, and a gas's. Structures were converged on r²SCAN+rVV10's own forces, to 0.03 eV/Å unless a doubt says otherwise, by our optimiser, in which a learned potential only chooses the next point. Each energy is then a single point from a fresh start, with its total moment held at a whole number. Where a closed shell on a slab had orbitals that polarise easily, or a narrow gap, a start with opposed moments was tried too, and a triplet if that won, if the gap was narrow or, in r²SCAN+rVV10, if one atom had filled and empty levels close together. A molecule with a small gap was tried at other total moments. Other methods began from r²SCAN+rVV10's moments, and on a slab kept an open shell's total. The lowest state is given, and that search can miss a lower one. The values in HSE06-D3(BJ), rev-vdW-DF2 and RPBE are such single points on r²SCAN+rVV10's structures, and not those methods' own minima or saddles. RPBE has no dispersion term, so can put a state that dispersion binds, as it does a large adsorbed molecule, far too high. Short launches in RPBE start each run, seed its spins, and print the charges of r²SCAN+rVV10's orbitals, which they then hold still. Their energies and forces, of which VASP can warn, aren't used. HSE06's exact exchange is on VASP's coarser grid (PRECFOCK = Fast), which by an estimate puts about 1% of such cases off by 0.02 to 0.05 eV, or over 10% of a small value.", "search": "Paths were searched with the potential PET-MAD (PET-MAD-S 1.6, learned from r²SCAN without spin), with D3(BJ) added. From 1 choice of reacting atoms it relaxed 172 poses with the bonds half made, tried to climb from 23 of them to saddles, and drove the bonds from 16 other starts, and found 29 paths, repeats included. 5 of the lowest paths were then tried in DFT. The record gives one that runs downhill from the gas if there is one, and otherwise the lowest, preferring those without side reactions. Each saddle has a negative curvature in DFT, and was followed down on both sides. A lower path, or another reaction altogether, may exist. Any barrier between the gas and the path's start wasn't searched for in DFT. Beside those counts, a second search from 33 new starts, with another learned potential, offered DFT two further paths. The path that is given came from it. The lowest product was also sought by a second search, from new starts. Adsorbed forms were then sought again, by 236 relaxations on PET-MAD, this time also keeping those in which a proton passes to a base. DFT relaxed none of the new forms. DFT also relaxed an adsorbed form that an earlier search had met on this surface, for this step or another. That gave the adsorbed complex.", "clusters": "A value “on a cluster” is the slab's in HSE06-D3(BJ), plus the named method's less HSE06-D3(BJ)'s on H12F2Ge4O, which is cut from each structure around the reacting atoms, with H on its 8 cut bonds. A gas is its own cluster. Those runs are PySCF's, all-electron and scalar-relativistic (X2C), with density fitting and no counterpoise correction. The functionals are in x2c-TZVPPall with added diffuse functions, and the VV10 and rVV10 terms are evaluated on densities that were converged without them. CCSD(T) is on restricted Hartree–Fock orbitals in x2c-TZVPPall, with a frozen core, and without the empty natural orbitals that MP2 and HSE06 hardly fill. MP2 adds those orbitals and the step to x2c-QZVPPall with diffuse functions, without extrapolating. Whatever the cluster leaves out, such as most of a molecule's binding by dispersion, stays the hybrid's. As a test of the cut, the change from r²SCAN+rVV10 to HSE06-D3(BJ) in the barrier differs by 0.00 eV between cluster and slab, or 0% of that value. In six steps of deposition, ωB97M-V's values on a cluster lay a mean 0.07 eV (6%) from its values on the whole slab in our DFT code, mostly binding more, and 0.19 eV (25%) for one adsorption.", "zero_point_terms": "They are harmonic, from the vibrations of 11 atoms at and around the reacting bonds, with all the others held. DFT's are from central differences of 0.03 Å, which soften the turning of an X–H, so that a free H₂'s or HF's reads up to about 200i cm⁻¹. "}, "known_errors": ["Where 17 saddles from the same search were set against experiments, mostly for small molecules on silicon and metals, r²SCAN+rVV10's energy from the gas was off by 0.38 eV on average (70% of their mean size), and too low in 16. Against seven measured activation energies of eliminations from silanes, halodisilanes and germanes in the gas, r²SCAN+rVV10 with zero-point terms was off by 0.18 eV on average (8%), and missed our mark on the changes between like reactions (0.28 eV off, or about 100% of their mean size). On those molecules ωB97M-V (7%) and CCSD(T) (5%) met our marks. The highest step of one atom's removal didn't predict the measured activation energies of eight whole etches of Si and SiO₂, and missed our mark. Three of those, all by halogens or their atoms, had a stage for which no path to a stable product was found, and the other five were off by 0.8 eV on average (about 80%). These checks, and any counts of repeated searches, are from calculations in our DFT code, another code. The quickest 26 of 28 steps that were searched afresh in both codes had the same sort of outcome, though in one a search found only a part of the path. Their r²SCAN+rVV10 barriers and other energies differed by a mean 0.018 eV (under 2%), and by at most 0.05 eV but for two reaction energies (0.13 and 0.28 eV), whose searches probably found different products. The other 2 weren't compared.", "In a random 44 steps with a whole barrier, a harder search from another seed moved that by a mean 0.04 eV (3%), and lowered no highest saddle by over 0.05 eV, but in two it found only a barrier 0.3 or 0.5 eV (5 or 48%) higher. Of eight with a partial or stray path, it lowered one by 1.05 eV (75% of those barriers' mean). Of 11 with no barrier, it gave a saddle in one. ", "Energies are electronic ones, extrapolated to no smearing, with no zero-point, thermal or entropy terms and no spin–orbit coupling. They hold for this slab and coverage, and the slab's size wasn't varied for this case.", "A lower adsorbed form may still lie nearby. "], "reacting_bonds": {"mechanism_searched": "The reacting Ge atom gains F, and the O atom from which it parts gains H. The proton goes by way of a second HF, which takes it and gives up one of its own.", "site_and_mechanism": "by a relay", "bonds_to_form": ["Ge49–F85", "F87–H86", "O73–H88"], "bonds_to_break": ["F85–H86", "F87–H88", "Ge49–O73"]}, "outcome": "One saddle was found on the path. The step's largest rise is from the adsorbed complex to the products apart.", "values": [{"quantity": "barrier", "definition": "The energy of the saddle less that of the adsorbed complex. The path itself starts 0.31 eV above the latter, and no barrier between those two was calculated.", "eV": {"r²SCAN+rVV10": 0.62, "CCSD(T) on a cluster": 0.8, "HSE06-D3(BJ)": 0.71, "rev-vdW-DF2": 0.62, "RPBE": 0.58, "ωB97M-V on a cluster": 0.66}, "agreement": "The slab's 3 methods with dispersion span 0.09 eV, or 15% of r²SCAN+rVV10's value.", "zero_point_term_to_add_eV": {"r²SCAN+rVV10": 0.01}}, {"quantity": "saddle's energy from the gas", "definition": "The energy of the saddle less that of the reactants apart. It's negative where the saddle lies below the gas's level.", "eV": {"r²SCAN+rVV10": -1.08, "CCSD(T) on a cluster": -0.65, "HSE06-D3(BJ)": -0.83, "rev-vdW-DF2": -1.01, "RPBE": -0.36, "ωB97M-V on a cluster": -0.87}, "agreement": "The slab's 3 methods with dispersion agree on the sign, and span 0.25 eV, or 23% of r²SCAN+rVV10's value. RPBE, without dispersion, has the same sign as r²SCAN+rVV10.", "zero_point_term_to_add_eV": {"r²SCAN+rVV10": 0.19}}, {"quantity": "reverse barrier", "definition": "The energy of the saddle less that of the path's end.", "eV": {"r²SCAN+rVV10": 0.25, "CCSD(T) on a cluster": 0.42, "HSE06-D3(BJ)": 0.31, "rev-vdW-DF2": 0.2, "RPBE": 0.32, "ωB97M-V on a cluster": 0.34}, "agreement": "The slab's 3 methods with dispersion span 0.11 eV, or 44% of r²SCAN+rVV10's value.", "zero_point_term_to_add_eV": {"r²SCAN+rVV10": 0.0}}, {"quantity": "largest rise", "definition": "Each method's own largest rise from one state to a later one, between the reactants and the products, among the states that it calculated. In r²SCAN+rVV10 it's from the adsorbed complex to the products apart.", "eV": {"r²SCAN+rVV10": 1.43, "CCSD(T) on a cluster": 1.25, "HSE06-D3(BJ)": 1.32, "rev-vdW-DF2": 1.35, "RPBE": 0.59, "ωB97M-V on a cluster": 1.27}, "agreement": "The slab's 3 methods with dispersion span 0.11 eV, or 8% of r²SCAN+rVV10's value.", "zero_point_term_to_add_eV": {"r²SCAN+rVV10": -0.16}}, {"quantity": "adsorption energy", "definition": "The energy of the adsorbed complex less that of the reactants apart. It's negative where the gas binds, before it reacts. Only places near the reacting sites were searched.", "eV": {"r²SCAN+rVV10": -1.7, "CCSD(T) on a cluster": -1.45, "HSE06-D3(BJ)": -1.54, "rev-vdW-DF2": -1.63, "RPBE": -0.94, "ωB97M-V on a cluster": -1.53}, "agreement": "The slab's 3 methods with dispersion agree on the sign, and span 0.16 eV, or 9% of r²SCAN+rVV10's value. RPBE, without dispersion, has the same sign as r²SCAN+rVV10.", "zero_point_term_to_add_eV": {"r²SCAN+rVV10": 0.18}}, {"quantity": "reaction energy", "definition": "The energy of the products apart less that of the reactants apart. It's negative where the step releases energy. The surface after was relaxed from this path's end, and may not be in its lowest form.", "eV": {"r²SCAN+rVV10": -0.27, "CCSD(T) on a cluster": -0.2, "HSE06-D3(BJ)": -0.23, "rev-vdW-DF2": -0.28, "RPBE": -0.35, "ωB97M-V on a cluster": -0.26}, "agreement": "The slab's 3 methods with dispersion agree on the sign, and span 0.05 eV, or 19% of r²SCAN+rVV10's value. RPBE, without dispersion, has the same sign as r²SCAN+rVV10.", "zero_point_term_to_add_eV": {"r²SCAN+rVV10": 0.02}}, {"quantity": "reaction energy before anything leaves", "definition": "The energy of the path's end less that of the reactants apart.", "eV": {"r²SCAN+rVV10": -1.33, "CCSD(T) on a cluster": -1.07, "HSE06-D3(BJ)": -1.14, "rev-vdW-DF2": -1.22, "RPBE": -0.68, "ωB97M-V on a cluster": -1.21}, "agreement": "The slab's 3 methods with dispersion agree on the sign, and span 0.19 eV, or 14% of r²SCAN+rVV10's value. RPBE, without dispersion, has the same sign as r²SCAN+rVV10.", "zero_point_term_to_add_eV": {"r²SCAN+rVV10": 0.19}}, {"quantity": "desorption energy of what leaves", "definition": "The energy of the products apart less that of the path's end. It includes the surface's relaxation afterwards, and no barrier to it was searched for.", "eV": {"r²SCAN+rVV10": 1.05, "CCSD(T) on a cluster": 0.87, "HSE06-D3(BJ)": 0.91, "rev-vdW-DF2": 0.93, "RPBE": 0.33, "ωB97M-V on a cluster": 0.95}, "agreement": "The slab's 3 methods with dispersion agree on the sign, and span 0.14 eV, or 13% of r²SCAN+rVV10's value. RPBE, without dispersion, has the same sign as r²SCAN+rVV10.", "zero_point_term_to_add_eV": {"r²SCAN+rVV10": -0.18}}], "rate_constants": {"about": "log₁₀ of rates in s⁻¹ over one saddle at one site, by harmonic transition-state theory. Each takes its method's energies, and r²SCAN+rVV10's quantum vibrations of the atoms that the zero-point terms cover, with those under 50 cm⁻¹ raised to that. The spread is that of the methods with dispersion. It isn't the whole error, since tunnelling, other paths, anharmonic motion and the other atoms' entropy are left out. None is given where a barrier is too low for the theory, or from a molecule that the method binds by under 3kT. They haven't been checked against measurements, and aren't rates of growth or etching.", "tables": [{"of": "From the adsorbed complex over the saddle. The molecule can desorb instead, so this doesn't rank gases by how readily they react. The products lie above this saddle, so the whole step can be far slower.", "rates": [{"celsius": 25, "log10_per_second": {"r²SCAN+rVV10": 1.9, "CCSD(T) on a cluster": -1.1, "HSE06-D3(BJ)": 0.4, "rev-vdW-DF2": 2.0, "RPBE": 2.7, "ωB97M-V on a cluster": 1.3}, "spread_in_decades": 3.1}, {"celsius": 250, "log10_per_second": {"r²SCAN+rVV10": 6.8, "CCSD(T) on a cluster": 5.1, "HSE06-D3(BJ)": 5.9, "rev-vdW-DF2": 6.8, "RPBE": 7.2, "ωB97M-V on a cluster": 6.4}, "spread_in_decades": 1.7}, {"celsius": 600, "log10_per_second": {"r²SCAN+rVV10": 9.4, "CCSD(T) on a cluster": 8.4, "HSE06-D3(BJ)": 8.9, "rev-vdW-DF2": 9.4, "RPBE": 9.7, "ωB97M-V on a cluster": 9.2}, "spread_in_decades": 1.0}]}, {"of": "Backwards from the path's end over the saddle. The molecule can desorb instead, so this doesn't rank gases by how readily they react.", "rates": [{"celsius": 25, "log10_per_second": {"r²SCAN+rVV10": 7.6, "CCSD(T) on a cluster": 4.7, "HSE06-D3(BJ)": 6.6, "rev-vdW-DF2": 8.3, "RPBE": 6.4, "ωB97M-V on a cluster": 6.0}, "spread_in_decades": 3.6}, {"celsius": 250, "log10_per_second": {"r²SCAN+rVV10": 9.3, "CCSD(T) on a cluster": 7.6, "HSE06-D3(BJ)": 8.7, "rev-vdW-DF2": 9.7, "RPBE": 8.6, "ωB97M-V on a cluster": 8.4}, "spread_in_decades": 2.1}, {"celsius": 600, "log10_per_second": {"r²SCAN+rVV10": 10.1, "CCSD(T) on a cluster": 9.1, "HSE06-D3(BJ)": 9.8, "rev-vdW-DF2": 10.3, "RPBE": null, "ωB97M-V on a cluster": 9.6}, "spread_in_decades": 1.2}]}]}, "notes": ["A separate search over sites and conformers found no product of this equation alone that lies more than 0.05 eV below this path's."], "states": {"about": "All of these are r²SCAN+rVV10's, unless a key names another method. An atom's number is its place in the cell, and a bonded neighbour is any atom within about 1.3 times the sum of the covalent radii, which at a saddle can be a mere contact. Energies count from the surface before the step, with any arriving gas far away. An imaginary wavenumber is from DFT's curvature along a direction that the optimiser's model gave, so its size is roughly a lower limit. Stiff vibrations are the harmonic ones above 1300 cm⁻¹, of the atoms around the reacting bonds alone. A slab's gap and edges are those of the whole thin slab at its k-points, surface states and underside included, so they aren't the material's own. Those points omit Γ, so they can overstate even the slab's gap, and serve only to compare states. Where a molecule has no bound empty level, its LUMO is a state of its box. The dipole is the whole cell's, and is positive where its positive end is on top. Bader's charges are left out where their basins were doubtful, and on a slab with covalent bonds between like atoms, where their signs can mislead. Hirshfeld's are on another scale, and are usually several times smaller. ", "in_order": [{"state": "the surface before the step", "is": "a minimum", "lengths_Å": {"Ge49–O73": 1.8}, "stiff_vibrations_per_cm": [2086, 3759], "bonded_neighbours_Å": {"Ge49": "O73 1.80, Ge42 2.44, Ge41 2.45, Ge52 2.52", "O73": "H74 0.97, Ge49 1.80"}, "hirshfeld_charges_e": {"Ge49": 0.17, "O73": -0.32}, "gap_eV": {"r²SCAN+rVV10": 1.4, "HSE06-D3(BJ)": 1.77}, "band_edges_from_the_vacuum_eV": {"r²SCAN+rVV10": {"highest_filled": -5.08, "lowest_empty": -3.68}, "HSE06-D3(BJ)": {"highest_filled": -5.31, "lowest_empty": -3.54}}, "dipole_e_Å": -0.15}, {"state": "the first arriving gas", "is": "a molecule of HF", "lengths_Å": {"F85–H86": 0.92}, "stiff_vibrations_per_cm": [4055], "bonded_neighbours_Å": {"F85": "H86 0.92", "H86": "F85 0.92"}, "hirshfeld_charges_e": {"F85": -0.22, "H86": 0.22}, "homo_lumo_gap_eV": {"r²SCAN+rVV10": 9.72, "HSE06-D3(BJ)": 10.73}}, {"state": "the second arriving gas", "is": "a molecule of HF", "lengths_Å": {"F87–H88": 0.92}, "stiff_vibrations_per_cm": [4055], "bonded_neighbours_Å": {"F87": "H88 0.92", "H88": "F87 0.92"}, "hirshfeld_charges_e": {"F87": -0.22, "H88": 0.22}, "homo_lumo_gap_eV": {"r²SCAN+rVV10": 9.72, "HSE06-D3(BJ)": 10.73}}, {"state": "the adsorbed complex", "is": "a minimum off the path, the lowest that was found with the gas whole, which may lie at another site", "energy_eV": -1.7, "lengths_Å": {"F87–H86": 3.42, "F85–H86": 1.0, "F87–H88": 0.99, "H88–O83": 1.45, "H86–O73": 1.45}, "stiff_vibrations_per_cm": [2096, 2567, 2638, 3442], "bonded_neighbours_Å": {"O73": "H74 0.98, Ge49 1.83", "O83": "H84 0.97, Ge56 1.85", "F85": "H86 1.00", "H86": "F85 1.00", "F87": "H88 0.99", "H88": "F87 0.99"}, "hirshfeld_charges_e": {"O73": -0.25, "O83": -0.25, "F85": -0.2, "H86": 0.11, "F87": -0.2, "H88": 0.12}, "gap_eV": {"r²SCAN+rVV10": 1.39, "HSE06-D3(BJ)": 1.75}, "dipole_e_Å": -0.36}, {"state": "the path's start", "is": "a minimum", "energy_eV": -1.4, "lengths_Å": {"Ge49–F85": 3.65, "F87–H86": 1.42, "O73–H88": 1.34, "F85–H86": 0.98, "F87–H88": 1.04, "Ge49–O73": 1.86}}, {"state": "the saddle", "is": "a saddle", "energy_eV": -1.08, "lengths_Å": {"Ge49–F85": 1.91, "F87–H86": 0.96, "O73–H88": 0.98, "F85–H86": 1.52, "F87–H88": 1.78, "Ge49–O73": 2.19}, "angles_deg": {"H86–F85–Ge49": 122, "O73–Ge49–F85": 75, "F85–H86–F87": 163, "H88–F87–H86": 79, "F87–H88–O73": 150, "Ge49–O73–H88": 119}, "stiff_vibrations_per_cm": [1652, 2094, 3150, 3265, 3566], "bonded_neighbours_Å": {"Ge49": "F85 1.91, O73 2.19, Ge52 2.50, Ge42 2.51, Ge41 2.53", "O73": "H88 0.98, H74 0.99, Ge49 2.19", "F85": "Ge49 1.91", "H86": "F87 0.96", "F87": "H86 0.96", "H88": "O73 0.98"}, "hirshfeld_charges_e": {"Ge49": 0.23, "O73": -0.23, "F85": -0.2, "H86": 0.13, "F87": -0.21, "H88": 0.13}, "gap_eV": {"r²SCAN+rVV10": 1.34, "HSE06-D3(BJ)": 1.71}, "dipole_e_Å": -0.33}, {"state": "the path's end", "is": "a minimum", "energy_eV": -1.33, "lengths_Å": {"Ge49–F85": 1.82, "F87–H86": 0.95, "O73–H88": 0.97, "F85–H86": 1.54, "F87–H88": 1.92, "Ge49–O73": 3.15}, "stiff_vibrations_per_cm": [1633, 2119, 3402, 3603, 3706], "bonded_neighbours_Å": {"Ge49": "F85 1.82, Ge42 2.44, Ge41 2.45, Ge52 2.51", "O73": "H88 0.97, H74 0.97", "F85": "Ge49 1.82", "H86": "F87 0.95", "F87": "H86 0.95", "H88": "O73 0.97"}, "hirshfeld_charges_e": {"Ge49": 0.19, "O73": -0.28, "F85": -0.2, "H86": 0.13, "F87": -0.21, "H88": 0.12}, "gap_eV": {"r²SCAN+rVV10": 1.43, "HSE06-D3(BJ)": 1.8}, "dipole_e_Å": -0.39}, {"state": "the surface after the step", "is": "a minimum", "lengths_Å": {"Ge49–F85": 1.77}, "stiff_vibrations_per_cm": [2098], "bonded_neighbours_Å": {"Ge49": "F85 1.77, Ge42 2.44, Ge41 2.45, Ge52 2.51", "F85": "Ge49 1.77"}, "hirshfeld_charges_e": {"Ge49": 0.18, "F85": -0.26}, "gap_eV": {"r²SCAN+rVV10": 1.4, "HSE06-D3(BJ)": 1.76}, "band_edges_from_the_vacuum_eV": {"r²SCAN+rVV10": {"highest_filled": -5.33, "lowest_empty": -3.94}, "HSE06-D3(BJ)": {"highest_filled": -5.56, "lowest_empty": -3.8}}, "dipole_e_Å": -0.33}, {"state": "the first leaving gas", "is": "a molecule of HF", "lengths_Å": {"F87–H86": 0.92}, "stiff_vibrations_per_cm": [4047], "bonded_neighbours_Å": {"H86": "F87 0.92", "F87": "H86 0.92"}, "hirshfeld_charges_e": {"H86": 0.22, "F87": -0.22}, "homo_lumo_gap_eV": {"r²SCAN+rVV10": 9.72, "HSE06-D3(BJ)": 10.73}}, {"state": "the second leaving gas", "is": "a molecule of H₂O", "lengths_Å": {"O73–H88": 0.96}, "stiff_vibrations_per_cm": [1635, 3780, 3883], "bonded_neighbours_Å": {"O73": "H88 0.96, H74 0.96", "H88": "O73 0.96"}, "hirshfeld_charges_e": {"O73": -0.31, "H88": 0.15}, "homo_lumo_gap_eV": {"r²SCAN+rVV10": 7.19, "HSE06-D3(BJ)": 7.96}}]}, "structures": {"about": "Positions in Å of the reacting groups and the atoms that hold them, with the vacuum along +z. The minima and saddles are r²SCAN+rVV10's. The slab is periodic in its plane, so two bonded atoms may be printed a cell apart.", "the path's start": "Ge41 4.33 4.15 13.86; Ge42 7.13 7.04 14.16; Ge49 6.14 5.04 15.23; Ge52 7.97 3.32 15.32; O73 5.33 5.23 16.89; H74 4.59 4.59 16.97; F85 8.62 6.11 17.67; H86 7.90 5.71 18.21; F87 6.74 5.16 18.80; H88 6.09 5.18 17.99", "the saddle": "Ge41 4.33 4.21 14.07; Ge42 7.11 6.97 14.03; Ge49 6.28 5.06 15.44; Ge52 8.03 3.28 15.32; O73 5.19 4.26 17.17; H74 4.34 3.73 17.20; F85 6.91 6.06 16.94; H86 7.02 5.47 18.33; F87 6.88 4.93 19.12; H88 5.60 4.31 18.05", "the path's end": "Ge41 4.27 4.15 14.09; Ge42 7.14 7.00 13.99; Ge49 6.23 5.10 15.22; Ge52 8.00 3.33 15.34; O73 5.54 2.89 17.36; H74 4.60 2.87 17.63; F85 5.90 5.84 16.85; H86 6.53 5.26 18.14; F87 6.95 4.79 18.86; H88 6.02 3.29 18.10"}, "run_times": ["search for the step's paths with the learned potential PET-MAD and D3(BJ) (88 atoms): 2,889 s on 16 vCPUs (AMD EPYC).", "starts for a second search with the learned potential PET-MAD and D3(BJ) (88 atoms): 381 s on 8 vCPUs (AMD EPYC).", "searches for saddles and their ends with a learned potential, and not DFT (88 atoms): 44 s on one shared H100.", "single points on a second search's paths with the learned potential PET-MAD and D3(BJ) (88 atoms): 96 s on 4 vCPUs (AMD EPYC).", "search for the lowest product with the learned potential PET-MAD and D3(BJ), 2 runs (86 to 88 atoms): 269 to 324 s each on 16 vCPUs (AMD EPYC).", "first guesses at the step's saddles with the learned potential PET-MAD and D3(BJ) (86 atoms): 185 s on 16 vCPUs (AMD EPYC).", "relaxations with a learned potential, and not DFT (83 atoms): 13 s on one shared H100.", "checks of the proposed structures with the learned potential PET-MAD and D3(BJ) (86 atoms): 27 s on 8 vCPUs (AMD EPYC).", "search for adsorbed complexes with the learned potential PET-MAD and D3(BJ), 2 runs (88 atoms): 515 to 614 s each on 16 vCPUs (AMD EPYC).", "single points of a molecule or a capped cluster in HSE06-D3(BJ), ωB97M-V, r²SCAN+rVV10, in a triple-zeta basis, in PySCF, 8 runs (2 to 19 atoms): 5 to 189 s each on 8 vCPUs (AMD EPYC).", "CCSD(T) of a molecule or a capped cluster in a triple-zeta basis, with MP2 in a quadruple-zeta one, in PySCF, 5 runs (14 to 19 atoms): 350 to 2,415 s each on 16 vCPUs (AMD EPYC, Intel Xeon).", "CCSD(T) of a molecule or a capped cluster in a triple-zeta basis, with MP2 in a quadruple-zeta one, in PySCF, 3 runs (2 to 3 atoms): 4 to 10 s each on 8 vCPUs (AMD EPYC)."]}